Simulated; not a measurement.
{"formula": "SrPdSn6", "space_group": "Amm2", "property": "plasma frequency and Fermi velocity", "method": {"name": "r²SCAN", "program": "The DFT code and BoltzTraP2 26.3.1", "known_error": "In our tests on 28 metals, its plasma frequencies missed the measured ones by 13% in the median and were mostly too high, most of all in the magnets Fe and FeSn, at 1.7 and 2.6 times the measured."}, "notes": ["BoltzTraP2 interpolated the bands from 432 irreducible k-points. The sums over the Fermi surface are at 300 K, without spin–orbit coupling. The plasma frequency is Drude's, unscreened. All electrons are taken to have one mean free path λ, which isn't calculated. Correlations that make electrons heavier are left out.", "The remaining notes are on the crystal's structure and ground state.", "r²SCAN puts grey tin, the reference for Sn, about 0.1 eV per atom too far below white tin, the metal (against the real difference in Mehl et al., arXiv:2010.07168). So a metal's formation energy can be about 0.1 eV too high for each Sn atom, as our fit to measured intermetallics also finds, with a wide scatter. That changes its energy above the hull only where elemental Sn is a competing phase."], "structure": {"cell": {"a": 4.316, "b": 8.711, "c": 11.441}, "sites": [["Sr", "2a", 0, 0, 0], ["Pd", "2a", 0, 0, 0.401], ["Sn", "2b", 0.5, 0, 0.2395], ["Sn", "2b", 0.5, 0, 0.757], ["Sn", "4d", 0, 0.2465, 0.7465], ["Sn", "4e", 0.5, 0.172, 0.5038]], "relaxed_in": "r²SCAN", "starting_structure": "a calculated one from the Alexandria database"}, "values": {"plasma_frequency_eV": 4.86, "rms_fermi_velocity_1e5_m_per_s": 7.49, "resistivity_times_mean_free_path_1e-16_ohm_m2": 16.5, "lowest_plasma_frequency_eV": 3.9, "highest_plasma_frequency_eV": 5.62, "resistivity_times_mean_free_path_along_best_axis_1e-16_ohm_m2": 12.9, "resistivity_times_mean_free_path_along_worst_axis_1e-16_ohm_m2": 23.0}, "ground_state": {"method": "r²SCAN", "program": "dft", "energy_above_hull_meV_per_atom": 143, "magnetic_order": "none"}, "notes_on_the_results": {"notes": ["The plasma frequency is 5.62 eV along a, 4.89 along b and 3.90 along c, with a root mean square of 4.86. On their own k-mesh, these sums have 0.43 states per eV and atom at the Fermi level.", "The resistivity times λ is 12.9 × 10⁻¹⁶ Ω m² along a, 16.5 along b and 23.0 along c, with a harmonic mean of 16.5."]}, "run_times": {"this_property": ["r²SCAN single point with band energies (8 atoms, 240 k-points, bands at 64 k-points): 75 s on 4 vCPUs (Intel Xeon).", "r²SCAN single point with band energies, 4 runs (8 atoms, 240 k-points): from 29 s to 63 s (both of those: bands at 320 k-points) on 16 vCPUs (Intel Xeon), summing to 2.8 min.", "BoltzTraP2, band interpolation and Boltzmann transport, 3 runs (8 atoms, 5 bands): from 6 s (64 irreducible k-points) to 9 s (432 irreducible k-points) on 4 vCPUs (AMD EPYC), summing to 22 s.", "Together these used 50 vCPU-minutes."]}}